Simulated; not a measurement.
{"formula": "Pd8ZnIn2", "space_group": "C2/m", "property": "plasma frequency and Fermi velocity", "method": {"name": "r²SCAN", "program": "The DFT code and BoltzTraP2 26.3.1", "known_error": "In our tests on 28 metals, its plasma frequencies missed the measured ones by 13% in the median and were mostly too high, most of all in the magnets Fe and FeSn, at 1.7 and 2.6 times the measured."}, "notes": ["BoltzTraP2 interpolated the bands from 7352 irreducible k-points. The sums over the Fermi surface are at 300 K, without spin–orbit coupling. The plasma frequency is Drude's, unscreened. All electrons are taken to have one mean free path λ, which isn't calculated. Correlations that make electrons heavier are left out."], "values": {"plasma_frequency_eV": 4.72, "rms_fermi_velocity_1e5_m_per_s": 6.1, "resistivity_times_mean_free_path_1e-16_ohm_m2": 14.7, "lowest_plasma_frequency_eV": 4.16, "highest_plasma_frequency_eV": 5.26, "resistivity_times_mean_free_path_along_best_axis_1e-16_ohm_m2": 12.4, "resistivity_times_mean_free_path_along_worst_axis_1e-16_ohm_m2": 16.6}, "structure": {"cell": {"a": 14.017, "b": 4.119, "c": 6.224, "beta": 106.62}, "sites": [["Pd", "4i", 0.0926, 0, 0.4475], ["Pd", "4i", 0.1715, 0, 0.9116], ["Pd", "4i", 0.3575, 0, 0.8111], ["Pd", "4i", 0.4627, 0, 0.2684], ["Zn", "2a", 0, 0, 0], ["In", "4i", 0.281, 0, 0.3417]], "relaxed_in": "r²SCAN", "starting_structure": "a calculated one from the Alexandria database"}, "ground_state": {"method": "r²SCAN", "program": "dft", "energy_above_hull_meV_per_atom": 65, "magnetic_order": "none"}, "notes_on_the_results": {"notes": ["The plasma frequency is 5.26 eV at 12° from a, 4.67 at 12° from the normal to the ab plane and 4.16 along b, with a root mean square of 4.72. On their own k-mesh, these sums have 0.36 states per eV and atom at the Fermi level.", "The resistivity times λ is 12.4 × 10⁻¹⁶ Ω m² at 5° from [10−1], 15.8 at 26° from the normal to the ab plane and 16.6 along b, with a harmonic mean of 14.7."]}, "run_times": {"this_property": ["r²SCAN single point with band energies, 19 runs (11 atoms, 315 k-points): from 17 s (bands at 128 k-points) to 57 s (bands at 320 k-points) on 16 vCPUs (Intel Xeon), summing to 12 min.", "BoltzTraP2, band interpolation and Boltzmann transport, 4 runs (11 atoms, 7 bands): from 6 s (128 irreducible k-points) to 49 s (2,691 irreducible k-points) on 4 vCPUs (AMD EPYC), summing to 78 s.", "BoltzTraP2, band interpolation and Boltzmann transport (11 atoms, 7 bands, 7,352 irreducible k-points): 2.5 min on 32 vCPUs (Intel Xeon).", "Together these used 4.5 vCPU-hours."]}}